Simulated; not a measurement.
{"formula": "Cu5RhBr12", "space_group": "C2/m", "property": "magnetic ground state among collinear orders", "method": {"name": "r²SCAN+U+rVV10 (U = 3 eV on Cu)", "program": "dft", "known_error": "It can choose the wrong order, or give one to a crystal that really has none, and on three antiferromagnets of divalent Cu in our tests, r²SCAN with a U made the strongest coupling 1.3 to 1.9 times the measured one. Its competing phases and elements may have used any of our builds. Put on one zero, their energies agreed within 0.13 meV per atom in nine of ten, but about one magnetic run in fifty ended in another state."}, "notes": ["The moments are spins alone, and a site's is that within a sphere whose radius is about 0.4 of its atom's shortest bond.", "A label such as Cu1 counts that element's sites, in the structure's order."], "caution": "Some of these results are doubtful; see the notes after them.", "structure": {"cell": {"a": 6.77, "b": 10.673, "c": 12.433, "beta": 102.7}, "sites": [["Cu", "2a", 0, 0, 0], ["Cu", "4g", 0, 0.3331, 0], ["Cu", "4h", 0, 0.1698, 0.5], ["Rh", "2d", 0, 0.5, 0.5], ["Br", "4i", 0.1403, 0, 0.3943], ["Br", "4i", 0.3309, 0, 0.8793], ["Br", "8j", 0.0879, 0.3356, 0.3777], ["Br", "8j", 0.1672, 0.1667, 0.1213]], "relaxed_in": "r²SCAN+U+rVV10 (U = 3 eV on Cu)", "starting_structure": "a calculated one from the Alexandria database"}, "values": {"magnetic_order": "ferromagnetic", "kind_of_order_is_decided_in_this_method": false, "net_moment_μB_per_formula_unit": 4.0, "magnetisation_T": 0.11, "site_moments_μB": {"Cu1": 0.47, "Cu2": 0.47, "Cu3": 0.28, "Br1": 0.09, "Br2": 0.17, "Br3": 0.06, "Br4": 0.18}, "spin_polarisation_at_fermi_level_percent": -100, "whole_band_gap_of_the_insulating_spin_eV": 1.55, "list_of_orders": [{"order": "parallel spins", "energy_meV_per_magnetic_atom": 0}, {"order": "spins opposed in none of the Cu1–Cu2 pairs at 3.56 Å, all of the Cu3–Cu3 pairs at 3.79 Å and all of the Cu2–Cu3 pairs at 6.39 Å", "energy_meV_per_magnetic_atom": 0.2}, {"order": "spins opposed in all of the Cu1–Cu2 pairs at 3.56 Å, none of the Cu3–Cu3 pairs at 3.79 Å and none of the Cu2–Cu3 pairs at 6.39 Å", "energy_meV_per_magnetic_atom": 0.3}]}, "ground_state": {"method": "r²SCAN+U+rVV10", "program": "dft", "energy_above_hull_meV_per_atom": 15}, "notes_on_the_results": {"notes": ["By their coarse meshes of k-points, the list's energies can be several meV off.", "The polarisation is averaged over about 0.1 eV, and is negative since it favours the minority spin.", "The crystal's relaxation moved far from the starting structure.", "The magnetic order is undecided, since the lowest states are too close to rank with confidence. One of them has opposed spins and no net moment, and the values are for another.", "This is the lowest state found from 22 collinear starts. The list's distances and energies, per Cu, are from rougher runs with fewer k-points, on the structure relaxed from parallel spins. With the full k-points, and relaxed only where that promised a gain, the best other state lies within 0.1 meV per Cu of it. The list leaves out further states, from +1.2 up.", "The electrons with a U may settle in several states, and this is the lowest that a search found in this cell.", "It is a half-metal, with its gap in the majority spin.", "The crystal comes out as a metal with its U, which suits insulators: a U favours moments, and an order of charges or orbitals that would open a gap can be missed."]}}